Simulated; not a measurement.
{"formula": "Cu3TaS4", "space_group": "P-43m", "property": "point defect", "of": {"defect": "Tb on Cu's site"}, "method": {"name": "r²SCAN supercell at one k-point, searched from several starting structures in PBEsol, corrected for its size, and set against HSE06's band edges, with the 4f electrons of Tb held in the core, as many as Tb³⁺ has", "program": "VASP 6.6.1, with our DFT code for the band edges and the permittivity, and pydefect 0.10.1 for the correction", "known_error": "This sort of defect wasn't checked systematically, but donors' levels deeper than 0.1 eV were 0.4 eV from measured ones on average, and anion vacancies' 0.6 eV; any level at which the 4f shell of Tb gains or loses an electron is missing, and so is any charge that needs one; formation energies were 0.5 eV off for Schottky and Frenkel pairs, nearly all in halides, and a like calculation of neutral oxygen vacancies was 0.8 eV off."}, "notes": ["The 4f electrons of Tb are held in the core, so any band edge, level or trapping that they would bring is left out.", "The remaining notes are on the crystal's structure and ground state.", "r²SCAN puts Cu's and Ag's filled d levels too high, so such a compound's gap is typically 0.6 to 1.1 eV too narrow, and can close."], "caution": "Some of these results are doubtful; see the notes after them.", "structure": {"cell": {"a": 5.493}, "sites": [["Cu", "3c", 0, 0.5, 0.5], ["Ta", "1b", 0.5, 0.5, 0.5], ["S", "4e", 0.2576, 0.2576, 0.2576]], "relaxed_in": "r²SCAN", "starting_structure": "a calculated one from the Materials Project"}, "values": {"host_band_gap_eV": 2.92, "stable_charges": [2, 1, 0, -1], "transition_levels": [{"charges": "+2/+1", "above_valence_band_eV": 1.2, "below_conduction_band_eV": 1.72}, {"charges": "+1/0", "above_valence_band_eV": 2.05, "below_conduction_band_eV": 0.87}, {"charges": "0/-1", "above_valence_band_eV": 2.72, "below_conduction_band_eV": 0.2}], "formation_energy_with_fermi_level_at_valence_band_top_eV": {"+2": 0.7, "+1": 1.89, "0": 3.95, "-1": 6.66}, "formation_energy_with_fermi_level_in_mid_gap_eV": 3.35, "growth_for_these_energies": {"favours_the_defect": "most", "chemical_potentials_from_elements_at_0_K_eV": {"Tb": -4.57, "Cu": 0.0}, "in_equilibrium_with": ["elemental Cu", "solid Tb₂S₃ from the Materials Project", "solid Cu₂Ta₃S₆ from the Materials Project"]}, "unpaired_electrons_outside_4f_shells": {"+2": 0, "+1": 1, "0": 0, "-1": 1}, "capture_of_a_carrier": {"charge_before": 2, "captures": "electron", "zero_phonon_line_eV": 1.72, "relaxation_energy_eV": 0.16, "mean_phonon_energy_meV": 29, "huang_rhys_factor": 5.5, "classical_barrier_to_nonradiative_capture_eV": 3.8, "emission_peak_if_radiative_eV": 1.56, "emission_width_at_300_K_eV": 0.23}}, "ground_state": {"method": "r²SCAN", "program": "our DFT code", "energy_above_hull_meV_per_atom": 0, "magnetic_order": "none"}, "notes_on_the_results": {"notes": ["Charges from +2 to −2 were calculated, in a supercell of 48 atoms whose images lie 9.5 Å apart. There, at one mean-value k-point, away from Γ, VASP relaxed 17 defect structures with PBEsol, and then, with r²SCAN, the best at each charge that the defect held. A relaxation stops, often at its first step in the second functional, once it is predicted to gain under 4 meV more in the first or 8 meV in the second, and that gain is counted. One that runs out of steps may have up to 50 meV left. The size correction (after Kumagai and Oba) uses a static permittivity of 6.1.", "Aligned by the mean electrostatic potential, HSE06's valence-band top lies 0.64 eV below r²SCAN's, and its conduction-band bottom 0.18 eV above r²SCAN's, whose gap is 2.10 eV with the supercell's settings. These values leave out spin–orbit coupling, which narrows the ground state's gap by 0.05 eV. Unless it is said below, a deep level stays put while those edges move, so its depth changes by that edge's shift.", "At a charge of +2, it has 5 S at 2.57 to 2.89 Å and 2 Cu at 3.06 Å, where Cu had 4 S at 2.36 Å and 2 Ta at 2.75 Å (of which 2 Ta are now 3.15 to 3.95 Å away and 1 S is now 4.27 Å away), and lies 2.2 Å off the site. At a charge of +1, with one unpaired electron and 77% of the atoms' spin on one Tb and one Ta, it has 5 S at 2.61 to 2.86 Å, 1 Ta at 2.99 Å and 2 Cu at 3.07 Å, where Cu had 4 S at 2.36 Å and 2 Ta at 2.75 Å (of which 1 Ta is now 3.87 Å away and 1 S is now 4.13 Å away), and lies 2.0 Å off the site. At a charge of 0, it has 4 S at 2.66 Å and 2 Ta at 2.91 Å, where Cu had 4 S at 2.36 Å and 2 Ta at 2.75 Å. At a charge of −1, with one unpaired electron and 83% of the atoms' spin on two Ta and one Tb, it has 4 S at 2.65 Å and 2 Ta at 2.95 Å, where Cu had 4 S at 2.36 Å and 2 Ta at 2.75 Å.", "At a charge of +2 the defect can capture an electron from the conduction-band bottom, which frees 1.72 eV. The atoms then move, by 2.6 amu^½ Å in mass-weighted distance, and give 0.16 eV to phonons, so the emission peaks at 1.56 eV. By the forces that set off that motion, the phonons' mean energy is 29 meV, and so the Huang–Rhys factor is 5.5. That makes the band 0.16 eV wide at half its height in the cold, and 0.23 eV at 300 K. The two states' parabolas cross 3.8 eV up, which is the classical barrier to capture without light. Any error in HSE06's gap passes into these energies. Stiff modes rule the phonons' mean energy, so the Huang–Rhys factor is a lower bound. This isn't the light of a transition within Tb's own d or f shells, which wasn't calculated. In our tests in GaN, this method's emission peaks were 0.15 to 0.9 eV too low.", "These numbers aren't settled, and are only for information. With the Fermi level at the valence-band top, the formation energy came out at 10.30 eV at a charge of −2.", "At a charge of +2 and +1 it has moved so far that it is really an interstitial beside a vacancy. Only the nearest neighbours are listed, so longer bonds may be left out. HSE06 often makes so wide a gap too narrow, by a few tenths of an eV or, in the widest, by over 2 eV, so levels may lie further from one edge or both than is given, and one just inside the true gap may be missed. The edges' error also passes into the formation energies of charged states, and of those with a shallow or localised carrier."]}, "run_times": {"this_property": ["Our DFT code, r²SCAN single point (8 atoms, 54 k-points): 5 s on 4 vCPUs (AMD EPYC 9R45).", "Our DFT code, HSE06 single point with band energies (8 atoms, 54 k-points, bands at 4 k-points): 18 s on 16 vCPUs (AMD EPYC).", "Our DFT code, r²SCAN single point with band energies (8 atoms, 108 k-points, bands at 4 k-points): 3 s on 4 vCPUs (AMD EPYC).", "Our DFT code, r²SCAN DFPT Γ-point phonons, permittivity and Born charges with their ground state (8 atoms, 5×5×5 k-mesh, further k-points of its own for the field's response): 19 s on 16 vCPUs (AMD EPYC).", "pydefect, finite-size charge corrections, 18 runs: 2 s each on 4 vCPUs, summing to 36 s.", "Its runs, timed or not, include those on the perfect crystal, and any on an element, but not those behind its hull of competing phases."]}}